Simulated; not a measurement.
{"material": "amorphous Sb₅₂Se₂₁Te₁₄S₁₃", "nominal_atomic_percent": {"S": 13.0, "Sb": 52.0, "Se": 21.0, "Te": 14.0}, "how_its_cells_were_made": "A learned potential (a NEP) cooled 6 melts of about 100 atoms (starting temperature 1200 K) at 0.7 K/ps, under 0.3 GPa, and another, PET-MAD, annealed them. VASP, in r²SCAN+rVV10 without spin, then relaxed each glass's atoms and volume at 0 K. The melts were cooled under a load, which was chosen to bring six trial glasses near their measured densities. So fast a quench leaves more disorder than a real glass has, and the composition may really crystallise or unmix.", "remarks": ["Some of these results are doubtful; see the notes after them."], "cell": "Number 2 of 5. One cell's values scatter about the glass's.", "atoms_in_the_cell": {"S": 13, "Sb": 52, "Se": 21, "Te": 14}, "structure": {"method": "A learned potential's quench, last relaxed in r²SCAN+rVV10 by our DFT code.", "cubic_cell_side_angstrom": 14.543, "positions_angstrom": {"S": [[13.1, 5.06, 2.78], [5.5, 13.22, 4.53], [5.97, 6.16, 0.87], [3.2, 3.02, 4.49], [14.52, 10.62, 13.27], [9.29, 4.18, 2.49], [1.16, 7.93, 5.9], [12.73, 7.94, 11.28], [4.77, 0.1, 7.84], [11.46, 11.81, 10.98], [13.15, 5.66, 7.08], [9.91, 6.56, 8.65], [2.38, 1.19, 1.58]], "Sb": [[10.54, 4.9, 0.49], [10.3, 1.08, 14.09], [1.25, 10.39, 6.08], [11.86, 8.24, 5.5], [14.36, 8.42, 2.33], [1.58, 10.0, 0.59], [6.42, 9.62, 10.37], [3.66, 10.53, 7.77], [7.24, 10.26, 14.48], [6.51, 13.06, 0.23], [4.31, 3.45, 10.02], [0.5, 9.0, 11.48], [6.3, 4.33, 13.83], [0.05, 14.1, 8.93], [5.82, 2.49, 7.66], [4.36, 4.34, 2.6], [11.92, 3.52, 4.34], [11.59, 1.45, 11.13], [1.42, 4.6, 4.87], [12.79, 5.48, 11.46], [5.0, 9.37, 12.86], [4.36, 6.48, 6.56], [11.61, 9.08, 14.1], [10.19, 11.6, 13.08], [14.27, 14.43, 3.95], [0.45, 4.3, 1.32], [11.35, 8.77, 8.34], [0.17, 0.43, 0.64], [11.62, 4.79, 8.76], [9.26, 7.54, 0.14], [4.35, 13.51, 10.76], [7.5, 1.91, 4.96], [6.05, 7.49, 3.23], [9.39, 6.76, 5.29], [0.85, 2.56, 11.73], [3.64, 1.17, 14.01], [9.07, 6.93, 11.87], [10.51, 10.67, 4.71], [12.58, 12.4, 7.73], [9.5, 0.11, 9.6], [0.64, 6.96, 8.13], [7.72, 7.95, 7.36], [13.19, 13.54, 11.55], [8.08, 2.65, 9.49], [10.99, 0.81, 7.25], [14.0, 6.67, 0.04], [2.95, 12.62, 3.01], [8.26, 14.04, 12.71], [13.16, 11.88, 4.98], [7.12, 11.42, 3.87], [9.06, 1.67, 2.27], [6.16, 12.85, 6.99]], "Se": [[13.91, 10.25, 8.44], [13.57, 2.82, 14.27], [6.13, 5.06, 4.41], [12.18, 9.9, 1.94], [2.09, 4.83, 7.49], [2.82, 3.57, 13.19], [1.97, 13.79, 5.13], [13.06, 1.86, 8.9], [1.33, 14.5, 12.85], [6.33, 5.48, 7.94], [11.48, 1.21, 3.26], [2.45, 1.71, 9.75], [5.78, 8.81, 5.78], [6.62, 12.33, 10.2], [8.87, 3.97, 13.21], [0.6, 12.3, 1.77], [2.86, 10.18, 3.88], [8.97, 9.54, 11.14], [5.6, 10.24, 2.01], [8.57, 8.24, 3.32], [0.64, 5.15, 10.67]], "Te": [[1.91, 7.37, 13.39], [2.66, 6.64, 3.07], [8.83, 12.77, 2.09], [6.17, 1.8, 11.52], [2.24, 11.75, 9.85], [6.07, 2.02, 1.16], [3.96, 12.1, 13.24], [9.5, 3.25, 6.63], [14.09, 2.13, 5.71], [8.62, 14.04, 5.93], [9.31, 10.61, 7.38], [3.55, 8.01, 9.0], [6.3, 6.67, 11.56], [11.88, 13.36, 0.13]]}}, "density": {"method": "The volume that VASP's r²SCAN+rVV10 gave after the learned potential's quench.", "known_error": "It was about 4% under the measured density in 32 chalcogenide glasses and films.", "g_per_cm3": 5.5}, "thermal_conductivity": {"method": "Calculated by the harmonic theory of Allen and Feldman, in r²SCAN+rVV10 without spin, by our plane-wave PAW DFT code. That relaxed the cell's atoms again at its volume, to 0.003 eV/Å, and found its force constants by perturbation theory, at 300 eV and Γ. They were interpolated to 4×4×4 wavevectors. The long-ranged forces of the Born charges are left out in this cell, where the filled and empty levels at that k-point, which may be a defect's, lie within 0.5 eV, and the levels there are smeared by 0.05 eV. A mode's diffusivity sums its couplings to the others by the heat flux, and we gave that sum's delta function a Gaussian's standard deviation of 0.33 meV, which is four spacings of the lower half of the modes. The modes have Bose–Einstein statistics, and the structure is frozen at every temperature. Anharmonicity, the long free paths of sound waves, any electrons' heat and a film's interfaces are left out.", "known_error": "It usually reads low, and it failed its check on changes. For about 35 chalcogenide glasses and films at room temperature, it gave a median of about 0.75 of the measured value, and 0.6 to 1.15 for eight in ten. Most bulk selenides read about 0.7, as did Ge₂Sb₂Te₅, the best-measured film, while one laboratory's films and two Te-rich glasses mostly read high. It followed the changes among bulk Ge–Ga–Se glasses, but among like tellurides it did worse than assuming none. Other temperatures are unchecked, and many such glasses soften or crystallise below 600 K.", "cautions": ["Some of these results are doubtful; see the notes after them."], "at_300_k_w_per_m_k": 0.186, "along_x_y_and_z_at_300_k_w_per_m_k": [0.184, 0.2, 0.174], "by_temperature_w_per_m_k": {"100 K": 0.173, "150 K": 0.181, "200 K": 0.184, "250 K": 0.185, "300 K": 0.186, "400 K": 0.187, "500 K": 0.187, "600 K": 0.188}, "notes_on_the_results": {"cautions": ["In this cell, some interpolated modes away from Γ are imaginary, and are left out."]}}, "notes_on_the_results": {"remarks": ["1 of the 6 melts ended with crystallites or stacked layers, and is left out."]}, "run_times": ["r²SCAN+rVV10 relaxation, perturbation theory and Allen–Feldman sums in our DFT code (100 atoms): 946 s on 16 vCPUs (AMD EPYC)."]}